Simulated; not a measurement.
{"formula": "Sr2GeS4", "space_group": "P2_1/m", "property": "refractive index and optical absorption", "method": {"name": "r²SCAN+rVV10 by independent particles, moved to HSE06's gap, without excitons, local fields, phonons or spin–orbit coupling", "program": "dft", "known_error": "In our tests on 54 crystals with direct gaps over 1.2 eV, it missed the refractive index measured below the gap by 3% on average, while Abbe numbers were about a quarter too high, and absorption near the edge was often only half the measured."}, "notes": ["The onsets share the error of HSE06's gap. In our tests on 150 semiconductors to which it gave 1 to 4 eV, HSE06 missed the measured gap by 0.3 eV on average, and was up to about 1 eV too narrow in ionic ones.", "The remaining notes are on the crystal's structure and ground state.", "The gap in r²SCAN+rVV10 is typically 20 to 30% too narrow, by our tests."], "structure": {"cell": {"a": 6.69, "b": 6.666, "c": 8.205, "beta": 108.2}, "sites": [["Sr", "2e", 0.2214, 0.25, 0.0534], ["Sr", "2e", 0.267, 0.25, 0.5676], ["Ge", "2e", 0.7745, 0.25, 0.2003], ["S", "2e", 0.5814, 0.25, 0.375], ["S", "2e", 0.5991, 0.25, 0.9236], ["S", "4f", 0.0048, 0.0048, 0.7396]], "relaxed_in": "r²SCAN+rVV10", "starting_structure": "a calculated one from the Materials Project"}, "values": {"refractive_index_at_long_wavelengths": 2.19, "electronic_permittivity": 4.81, "refractive_index_at_589_nm": 2.28, "refractive_index_at_589_nm_by_polarisation": {"along b": 2.26, "perpendicular to the bc plane": 2.27, "along c": 2.3}, "birefringence_at_long_wavelengths": 0.044, "birefringence_at_589_nm": 0.043, "abbe_number": 20, "onset_of_direct_absorption_at_1_per_μm_eV": 3.54, "onset_above_band_gap_eV": 0.12, "onset_of_direct_absorption_at_10_per_μm_eV": 4.48, "direct_absorption_at_589_nm_per_μm": 0, "efficiency_of_an_ideal_solar_cell_0.5_μm_thick_by_direct_absorption_percent": 1.0}, "ground_state": {"method": "r²SCAN+rVV10", "program": "dft", "energy_above_hull_meV_per_atom": 0, "magnetic_order": "none"}, "notes_on_the_results": {"notes": ["Every transition is moved up by 0.67 eV, which makes the least direct gap 3.48 eV, as in HSE06. The band gap in HSE06 is 3.41 eV, and without phonons nothing is absorbed between the two.", "The transition across r²SCAN+rVV10's least direct gap, at Γ, is allowed: its Kane energy 2|p|²/m is 1.2 eV, as a mean over polarisations.", "Some polarisation reaches 1 per μm at 3.48 eV, and at 4.08 eV all of them do, a spread of 0.60 eV.", "Up to 10 eV, the mean ε₂, smoothed, has a peak of 10 at 7.6 eV."]}, "run_times": {"this_property": ["HSE06 single point with band energies (14 atoms, 24 k-points, bands at 1 k-point): 79 s on 16 vCPUs (AMD EPYC).", "r²SCAN+rVV10 single point with independent-particle optics, 2 runs (14 atoms, 60 k-points): 20 s (1 k-point for the optics, 49 empty bands) and 3.7 min (84 empty bands) on 4 vCPUs (AMD EPYC).", "Together these used 37 vCPU-minutes."]}}